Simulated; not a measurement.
{"formula": "K8I3Br4", "space_group": "C2/m", "property": "effective masses", "method": {"name": "r²SCAN+rVV10 without spin–orbit coupling or phonons, as the bare bands' conductivity masses, averaged over each edge's carriers at 300 K", "program": "The DFT code and BoltzTraP2 26.3.1", "known_error": "Our tests don't cover masses that fail their checks, or that are from a gap under 0.1 eV."}, "notes": ["The remaining notes are on the crystal's structure and ground state.", "r²SCAN+rVV10 can choose the wrong magnetic order, or give one to a crystal that really has none."], "caution": "Some of these results are doubtful; see the notes after them.", "values": {"electron_mass_mₑ": null, "hole_mass_mₑ": null}, "structure": {"cell": {"a": 13.536, "b": 13.543, "c": 9.568, "beta": 134.92}, "sites": [["K", "4g", 0, 0.2563, 0], ["K", "4h", 0, 0.2523, 0.5], ["K", "4i", 0.2575, 0, 0.5117], ["K", "4i", 0.2596, 0, 0.0064], ["I", "2a", 0, 0, 0], ["I", "4e", 0.25, 0.25, 0], ["Br", "2b", 0, 0.5, 0], ["Br", "2d", 0, 0.5, 0.5], ["Br", "4f", 0.25, 0.25, 0.5]], "relaxed_in": "r²SCAN+rVV10", "starting_structure": "a calculated one from the Alexandria database"}, "ground_state": {"method": "r²SCAN+rVV10", "program": "dft", "energy_above_hull_meV_per_atom": 43, "magnetic_order": "ferromagnetic", "kind_of_order_is_decided_in_this_method": false}, "notes_on_the_results": {"notes": ["Carrier masses, by BoltzTraP2 on the DFT code's bands in r²SCAN+rVV10 without spin–orbit coupling, whose gap is 0.07 eV. They are averaged over the carriers in all of a band edge's valleys at 300 K, with one relaxation time. Below, k is in the reciprocal axes of the conventional cell. The figures in these notes are only a guide, and aren't given as values.", "Electrons, whose edge lies at Γ: 0.51 mₑ at 20° from c, 0.53 along b and 0.55 at 20° from the normal to the bc plane, with a harmonic mean of 0.53. Their density-of-states mass, that of one band with both spins which would hold as many carriers as all their valleys do, is 0.32 mₑ. At the edge's own wavevector, the next band of its spin lies 1.46 eV higher. Among the states within 0.1 eV of the edge, that vertical distance falls to about 1.40 eV. The other spin's edge lies about 1.14 eV higher.", "Holes, whose edge lies at a point near k = (0.33, 0, 0.33): 1.15 mₑ at 11° from the normal to the ab plane, 2.01 along b and 3.76 at 11° from a, with a harmonic mean of 1.84. Their density-of-states mass, that of one band with both spins which would hold as many carriers as all their valleys do, is 2.62 mₑ. At the edge's own wavevector, the next band of its spin lies 4.12 eV lower. Among the states within 0.1 eV of the edge, that vertical distance falls to about 3.95 eV. The other spin's edge lies about 4.00 eV lower.", "With a gap under 0.1 eV the masses are unsure, since a slight error in the levels could close it, or change a light mass greatly.", "The remaining notes are on the crystal's structure and ground state.", "The magnetic order is undecided, since a rougher run with opposed spins, which are slight within the atomic spheres, ended near or below parallel spins and wasn't followed up.", "In r²SCAN+rVV10, a gap as narrow as this crystal's is often half the real one, or less."]}, "run_times": {"this_property": ["r²SCAN+rVV10 single point with band energies, 6 runs (15 atoms, 144 k-points, spin-polarised): from 47 s (bands at 1 k-point) to 1.8 min (bands at 257 k-points) on 16 vCPUs, summing to 7.0 min.", "BoltzTraP2, band interpolation and Boltzmann transport (15 atoms, 2 bands, 479 irreducible k-points): 3 s on 4 vCPUs (AMD EPYC).", "Together these used 1.9 vCPU-hours."]}}